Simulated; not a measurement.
{"formula": "VCl3", "space_group": "R-3", "property": "relaxed structure and ground state", "method": {"name": "vdW-DF-cx", "program": "VASP 6.6.1", "in_general": "The crystal is relaxed with density functional theory in VASP, a plane-wave PAW code, using vdW-DF-cx, a nonlocal van der Waals functional, with spin. DFT starts from a learned potential's guess (PET-MAD or PET-OMat) where that lies near the starting structure, and from the starting structure too where the guess goes far. A few collinear magnetic orders are tried wherever a moment survives, and the relaxation keeps the starting symmetry unless such an order lowers it. All this is at 0 K, for perfectly ordered crystals, without zero-point energy, spin–orbit coupling or a Hubbard U. VASP gives the energies, forces and stresses, and our own optimiser moves the atoms and the cell, with the stress corrected for the finite cutoff.", "caveats": ["This functional's exchange is a GGA's, which makes a magnetic insulator's gap far too narrow, or closes it. In our test rev-vdW-DF2 gave NiCl₂ 1.0 eV, where HSE06 gave 4.2.", "The ground state's runs didn't search the filling of the open d or f shell, so a state of lower energy, perhaps with a gap, may have been missed."]}, "notes": ["This functional's exchange is a GGA's, which makes a magnetic insulator's gap far too narrow, or closes it. In our test rev-vdW-DF2 gave NiCl₂ 1.0 eV, where HSE06 gave 4.2."], "caution": "Some of these results are doubtful; see the notes after them.", "values": {"volume_Å3_per_atom": 22.07, "density_g_per_cm3": 2.96, "formation_energy_eV_per_atom": -1.413, "band_gap_eV": 0.0, "magnetic_order": "ferromagnetic", "net_spin_moment_μB_per_formula_unit": 2.0, "largest_atomic_spin_moment_μB": 1.69}, "structure": {"cell": {"a": 5.917, "c": 17.471}, "sites": [["V", "6c", 0, 0, 0.1667], ["Cl", "18f", 0.0001, 0.347, 0.4223]], "relaxed_in": "vdW-DF-cx", "starting_structure": "a measured one from the Crystallography Open Database", "before_relaxation": {"space_group": "R-3", "cell": {"a": 6.012, "c": 17.34}, "sites": [["V", "6c", 0, 0, 0.1667], ["Cl", "18f", 0, 0.3333, 0.422]]}}, "measured": ["Measured at an unlisted temperature: a = 6.012 Å and c = 17.340 Å (Klemm and Krose, Zeitschrift für anorganische und allgemeine Chemie 253, 218, 1947; COD 1536707). Cells that old were often given in kX units, and so may be 0.2% too short. The relaxed volume is 2.4% smaller. In the measured cell, the relaxed fractional coordinates put every atom within 0.09 Å of its measured place."], "notes_on_the_results": {"notes": ["Relaxed VCl₃: space group R-3, 8 atoms in the primitive cell, 22.07 Å³ per atom, 2.96 g/cm³", "Neighbours: V has 6 Cl at 2.36 Å [VCl₆ octahedron]. Cl has 2 V at 2.36 Å (93° apart). The shortest V–V distance is 3.42 Å.", "The strongest bonds, judged by their lengths, form layers, and the shortest contact between those is Cl–Cl at 3.66 Å.", "DFT ends in this structure both from the starting structure and from a learned potential's guess.", "Formation energy: −1.413 eV per atom, from bcc V (space group Im-3m) and Cl₂ molecules.", "Magnetism: undecided, since the lowest states are too close to rank with confidence. One has opposed spins and no net moment, and the results here are for another, which is ferromagnetic, with a net moment of 2.00 μB per formula unit (μ₀M = 0.264 T). The moments within atomic spheres, whose radii are about 0.4 of each atom's shortest bond and so grow with it, are V 1.69 μB.", "This is the lowest state found from 14 collinear starts. On the structure relaxed from parallel spins, rougher runs with fewer k-points give the states these energies in meV per V, by the share of V–V pairs that are opposed: parallel, 0; none at 3.42 Å, all at 5.82 Å and all at 6.75 Å, +5.0; 1/3 at 3.42 Å, none at 5.82 Å and 1/3 at 6.75 Å, +35; 1/3 at 3.42 Å, none at 5.82 Å and 4/9 at 6.75 Å, +37; all at 3.42 Å, all at 5.82 Å and 1/3 at 6.75 Å, +125. With each relaxed and with the full k-points, the best other state lies 4.6 meV per V higher. The list leaves out further states, from +38 up.", "The V ions lie on a symmetry axis with their d level partly filled. Uniform strains that split it led to no clearly lower state, but no run started from a Jahn–Teller distortion that alternates from ion to ion. So vdW-DF-cx could have missed a gap that needs such a distortion, or an order of the orbitals or charges.", "Band gap (vdW-DF-cx): none, so it is a metal. The density of states at the Fermi level, averaged over about 0.1 eV, is 0.92 per eV per atom. Its spin polarisation is 100%, in favour of the majority spin. It is a half-metal: the minority spin has a gap of 3.09 eV, with the Fermi level 1.94 eV above the gap's lower edge."]}, "run_times": {"this_calculation": ["VASP, vdW-DF-cx single point, 12 runs (8 atoms, light settings): from 34 s (25 k-points, spin-polarised) to 2.6 min (4×4×4 k-mesh, spin-polarised) on 16 vCPUs (AMD EPYC), summing to 17 min.", "VASP, vdW-DF-cx single point, 7 runs (spin-polarised, light settings): from 96 s (16 atoms, 49 k-points) to 9.9 min (32 atoms, 32 k-points) on 32 vCPUs, summing to 26 min.", "The learned potential PET-OMat, finite-difference Hessian to precondition DFT's relaxation, 10 runs: from 10 s (8 atoms) to 20 s (32 atoms) on 4 vCPUs (AMD EPYC), summing to 2.2 min.", "VASP, vdW-DF-cx relaxation, 5 runs (8 atoms, spin-polarised): from 3.6 min (50 k-points, 4 steps) to 19 min (100 k-points, 11 steps) on 16 vCPUs (AMD EPYC), summing to 47 min.", "VASP, vdW-DF-cx relaxation, 5 runs (spin-polarised): from 14 min (16 atoms, 200 k-points, 3 steps) to 1.7 h (32 atoms, 32 k-points, 10 steps) on 32 vCPUs, summing to 4.0 h.", "VASP, vdW-DF-cx single point with band energies (8 atoms, 400 k-points, bands at 203 k-points, spin-polarised): 5.5 min on 16 vCPUs (Intel Xeon).", "Together these used 161 vCPU-hours."]}}